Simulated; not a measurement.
{"formula": "CuAu5In2", "space_group": "Pbam", "property": "Mössbauer parameters", "of": {"nucleus": "197Au"}, "method": {"name": "r²SCAN", "program": "dft", "known_error": "Those of linear gold(I) were 11 to 38% too small, and those of square-planar gold(III) up to 1.9 mm/s off, most of all where the measured one is near zero."}, "notes": ["Spin–orbit coupling is left out, which can move the gradients at and beside Au and In. In our tests it moved some heavy elements' by next to nothing, and Bi's in Bi₂Se₃ by over half.", "Where the asymmetry is near 1, the signs and Vzz's axis say little."], "structure": {"cell": {"a": 5.694, "b": 11.601, "c": 4.326}, "sites": [["Cu", "2a", 0, 0, 0], ["Au", "2c", 0, 0.5, 0], ["Au", "4g", 0.0122, 0.2363, 0], ["Au", "4h", 0.1997, 0.9033, 0.5], ["In", "4h", 0.2055, 0.6416, 0.5]], "relaxed_in": "r²SCAN", "starting_structure": "a calculated one from the Alexandria database"}, "values": {"sites": {"Au1": {"isomer_shift_mm_per_s": null, "quadrupole_splitting_mm_per_s": 1.04, "Vzz_1e21_V_per_m2": 9.27, "asymmetry": 0.61, "Vzz_axis": "at 54° to its shortest bond (to Cu)"}, "Au2": {"isomer_shift_mm_per_s": null, "quadrupole_splitting_mm_per_s": -0.8, "Vzz_1e21_V_per_m2": -7.47, "asymmetry": 0.22, "Vzz_axis": "towards a neighbouring Au"}, "Au3": {"isomer_shift_mm_per_s": null, "quadrupole_splitting_mm_per_s": -1.12, "Vzz_1e21_V_per_m2": -9.48, "asymmetry": 0.85, "Vzz_axis": "along c"}}}, "ground_state": {"method": "r²SCAN", "program": "dft", "energy_above_hull_meV_per_atom": 46, "magnetic_order": "none"}, "notes_on_the_results": {"notes": ["The parameters are for atoms at rest. Velocities are for the γ ray of 77.3 keV. The splitting has the sign of eQVzz, for the ground level's tabulated quadrupole moment Q of +547 mb (Stone, IAEA, INDC(NDS)-0833, 2021). A site's number counts its element's sites in the structure's order.", "At Au1 the isomer shift comes out as +0.83 mm/s.", "At Au2 the isomer shift comes out as +0.99 mm/s.", "At Au3 the isomer shift comes out as +1.25 mm/s.", "By Löwdin's projections in the DFT code, Au1's d orbitals hold 9.73 electrons, and dxy + dx²−y² − (dxz + dyz)/2 − dz² is +0.01, with z along the axis of Vzz; Au2's d orbitals hold 9.71 electrons, and dxy + dx²−y² − (dxz + dyz)/2 − dz² is −0.01, with z along the axis of Vzz; Au3's d orbitals hold 9.71 electrons, and dxy + dx²−y² − (dxz + dyz)/2 − dz² is −0.05, with z along the axis of Vzz. These counts move charge from anions to cations, so they compare only between sites with like neighbours, and to about 0.03 electron. A positive imbalance makes Vzz more positive, but uneven p orbitals, which aren't counted, often outweigh it.", "The isomer shift is against a source in Pt, from the density at the nucleus by a straight line that is fitted to the measured shifts of 12 sites. It misses those by nearly a fifth of their range, so the shift isn't given as a value."]}, "run_times": {"this_property": ["r²SCAN single point with electric field gradients (16 atoms, 640 k-points): 2.9 min on 4 vCPUs (Intel Xeon).", "r²SCAN single point with electric field gradients on a coarser k-mesh as a check (16 atoms, 288 k-points): 35 s on 4 vCPUs (Intel Xeon).", "r²SCAN single point (16 atoms, 288 k-points): 34 s on 16 vCPUs (Intel Xeon).", "Together these used 23 vCPU-minutes."]}}